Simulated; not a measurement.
{"formula": "MnTiSe3", "space_group": "C2/m", "property": "electric field gradients and quadrupole couplings", "method": {"name": "r²SCAN", "program": "dft", "known_error": "In our tests on 74 crystals, none a known magnet or with a U, 83 quadrupole couplings lay typically 10% from the measured ones, but small ones can be far off, and in four salts with nearly degenerate d orbitals Fe's Mössbauer splittings were mostly 1.6 to 3 times too large."}, "notes": ["The gradients are for atoms at rest. Vzz is the tensor's principal value of largest size. A coupling is the size of eQVzz/h, for the isotope's tabulated quadrupole moment Q (Stone, IAEA, INDC(NDS)-0833, 2021). A site's number counts its element's sites in the structure's order.", "The gradients are those of the magnetic state, whose order, uneven filling of the orbitals or slight distortion can give a site a gradient or an asymmetry that the structure's symmetry forbids. Where it makes a site's atoms differ, the largest is given. An NQR line leaves out the hyperfine field of that order, which would split it.", "The remaining notes are on the crystal's structure and ground state.", "r²SCAN can choose the wrong magnetic order, or give one to a crystal that really has none."], "caution": "The crystal's structure or ground state is in some doubt; see the notes after the results.", "values": {"sites": {"Mn": {"Vzz_1e21_V_per_m2": 2.03, "asymmetry": 0.15, "Vzz_axis": "towards a neighbouring Se", "isotope": "55Mn", "quadrupole_coupling_size_MHz": 16.2, "highest_NQR_line_MHz": 4.84}, "Ti": {"Vzz_1e21_V_per_m2": 0.68, "asymmetry": 0.23, "isotope": "49Ti", "quadrupole_coupling_size_MHz": 4.04, "highest_NQR_line_MHz": 0.862}, "Se1": {"Vzz_1e21_V_per_m2": -6.99, "asymmetry": 0.28}, "Se2": {"Vzz_1e21_V_per_m2": 2.98, "asymmetry": 0.38}}}, "structure": {"cell": {"a": 6.392, "b": 11.482, "c": 6.46, "beta": 109.53}, "sites": [["Mn", "4g", 0, 0.1615, 0], ["Ti", "4h", 0, 0.339, 0.5], ["Se", "4i", 0.2663, 0, 0.2569], ["Se", "8j", 0.2486, 0.3189, 0.2598]], "relaxed_in": "r²SCAN", "starting_structure": "a calculated one from the Alexandria database"}, "ground_state": {"method": "r²SCAN", "program": "dft", "energy_above_hull_meV_per_atom": 105, "magnetic_order": "antiferromagnetic", "kind_of_order_is_decided_in_this_method": false}, "notes_on_the_results": {"notes": ["By Löwdin's projections, Mn's d orbitals hold 5.37 electrons, and dxy + dx²−y² − (dxz + dyz)/2 − dz² is +0.04, with z along the axis of Vzz. These counts move charge from anions to cations, so they compare only between sites with like neighbours, and to about 0.03 electron. A positive imbalance makes Vzz more positive, but uneven p orbitals, which aren't counted, often outweigh it.", "The remaining notes are on the crystal's structure and ground state.", "The magnetic order is undecided, since the lowest states are too close to rank with confidence.", "Calculated moments can open a gap as narrow as this crystal's in one that is really a metal, as r²SCAN's do in TaSe₂, though a real gap may also be wider."]}, "run_times": {"this_property": ["r²SCAN single point with electric field gradients, 2 runs (20 atoms, spin-polarised): 48 s (216 k-points) and 1.8 min (432 k-points) on 16 vCPUs (AMD EPYC).", "r²SCAN single point (20 atoms, 256 k-points, spin-polarised): 91 s on 16 vCPUs (AMD EPYC).", "Together these used 66 vCPU-minutes."]}}